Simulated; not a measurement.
{"formula": "Ba3SrTa2O9", "space_group": "P-3m1", "property": "quasiparticle band gap", "method": {"name": "G₀W₀ from r²SCAN, without phonons or spin–orbit coupling, but for the values that name the coupling", "program": "dft", "known_error": "In our tests on 47 oxides of early transition metals, G₀W₀ from r²SCAN was nearly always too wide: by 0.3 eV on average against ten band gaps, and by 1.2 against 37 edges of absorption. With Ti, V or Cr that is probably partly because our basis is incomplete."}, "notes": ["For the gap with spin–orbit coupling, each band edge is moved as the coupling moves it in r²SCAN.", "Excitons absorb light below this gap: by some tens of meV in a covalent semiconductor, by up to several tenths of an eV in an oxide, and by 1 to 4 eV where molecular ions or separate groups, such as NO₂⁻ or VO₄³⁻, hold them.", "The DFT code gives the quasiparticle levels, and our own scripts extrapolate them in plane waves and k-points and interpolate them onto a denser mesh of k-points."], "values": {"band_gap_eV": 5.56, "gap_type": "indirect, but nearly direct", "valence_top_at": "A", "conduction_bottom_at": "Γ", "least_direct_gap_eV": 5.63, "least_direct_gap_at": "Γ", "numerical_error_eV": 0.09, "quasiparticle_weight_at_valence_top": 0.76, "quasiparticle_weight_at_conduction_bottom": 0.82, "gap_between_the_same_states_in_r²SCAN_eV": 3.99, "gap_between_the_same_states_with_bare_exchange_eV": 13.8, "band_gap_with_spin_orbit_eV": 5.46, "least_direct_gap_with_spin_orbit_eV": 5.54}, "structure": {"cell": {"a": 5.962, "c": 7.571}, "sites": [["Ba", "1a", 0, 0, 0], ["Ba", "2d", "1/3", "2/3", 0.3108], ["Sr", "1b", 0, 0, 0.5], ["Ta", "2d", "1/3", "2/3", 0.8354], ["O", "3e", 0.5, 0, 0], ["O", "6i", 0.1781, 0.8219, 0.7001]], "relaxed_in": "r²SCAN", "starting_structure": "a calculated one from the Materials Project"}, "ground_state": {"method": "r²SCAN", "program": "dft", "energy_above_hull_meV_per_atom": 0, "band_gap_eV": 3.99, "band_gap_with_spin_orbit_eV": 3.88, "magnetic_order": "none"}, "notes_on_the_results": {"notes": ["On 36 k-points, with the screening and the empty bands cut off at 100 eV, G₀W₀'s gap is an unconverged 5.17 eV. Extrapolating the mesh, from 18 and 36 points, changes that by 0.00 eV. Extrapolating the basis, by runs with harder PAW files and cutoffs of up to 260 eV on a coarser mesh, and by a remainder that is fitted to higher cutoffs in small cells, changes it by +0.39 eV. The numerical error is about ±0.09 eV, mostly from the basis."]}, "run_times": {"this_property": ["G₀W₀@r²SCAN quasiparticle energies with their ground state, 4 runs (15 atoms): from 12 s (4 k-points, 589 bands, 100 eV screening cutoff) to 46 s (4 k-points, 1,196 bands, 165 eV screening cutoff) on 4 vCPUs (Intel Xeon), summing to 1.9 min.", "G₀W₀@r²SCAN quasiparticle energies with their ground state, 2 runs (15 atoms): 26 s (36 k-points, 589 bands, 100 eV screening cutoff) and 35 s (4 k-points, 2,293 bands, 260 eV screening cutoff) on 16 vCPUs (Intel Xeon).", "r²SCAN single point with band energies (15 atoms, 48 k-points, bands at 8 k-points): 8 s on 4 vCPUs (Intel Xeon).", "r²SCAN+SOC single point with band energies (15 atoms, 48 k-points, with a search for the band edges over many further k-points): 8 s on 16 vCPUs (AMD EPYC).", "Together these used 26 vCPU-minutes."]}}